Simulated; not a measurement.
{"formula": "V2Zn3", "space_group": "I4/mmm", "property": "magnetic moments under pressure", "method": {"name": "r²SCAN, from cells of slightly less and more volume with the shape and atoms relaxed, at 0 K", "program": "dft", "known_error": "In our tests of r²SCAN on three strongly magnetic metals, the net moment's fall with pressure was within 12% of the measured one in two of them, but three times too small in YFe₂, and in 29 crystals whose d ln m/d ln V was 1 or more, another meta-GGA found no magnetic order in half, and typically differed by a factor of two in the rest."}, "notes": ["r²SCAN can give V, Cr or Mn moments that are too large, or that the real metal lacks, and may then make it far too soft. In one test, on ten metals in which a third or more of the atoms were of those elements and had at least 1 μB, three bulk moduli were 24 to 43% below the measured ones, and the rest within 18%.", "The remaining notes are on the crystal's structure and ground state.", "r²SCAN can give a metal moments that are too large, or that the real one lacks, and can choose the wrong order.", "r²SCAN's large moments on V made several metals' volumes over 5% too large in our tests."], "caution": "The crystal's structure or ground state is in some doubt; see the notes after the results.", "values": {"log_moment_slope_with_log_volume": 1.86, "hydrostatic_bulk_modulus_GPa": 113}, "structure": {"cell": {"a": 2.62, "c": 20.166}, "sites": [["V", "4e", 0, 0, 0.3991], ["Zn", "2a", 0, 0, 0], ["Zn", "4e", 0, 0, 0.2005]], "relaxed_in": "r²SCAN", "starting_structure": "a calculated one from the Alexandria database"}, "ground_state": {"method": "r²SCAN", "program": "dft", "energy_above_hull_meV_per_atom": 0, "magnetic_order": "antiferromagnetic"}, "notes_on_the_results": {"notes": ["With 2% less and more volume (steps of 0.02 in ln V), and the shape and atoms relaxed, in the same magnetic order, the pressure changes by +2.37 and −2.15 GPa, which is a bulk modulus of 113 GPa. Each 1% of volume changes a by 0.37% and c by 0.27%.", "The integral of the spin density's size, which is 0.80 μB per atom, changes by −3.80% when squeezed and by +3.63% when stretched, so d ln m/d ln V is 1.86.", "The remaining notes are on the crystal's structure and ground state.", "In its magnetic order, a distortion strains the crystal by up to 0.5%, which is averaged out in the structure that is given."]}, "run_times": {"this_property": ["r²SCAN relaxation in a fixed cell, 6 runs (10 atoms, 630 k-points, spin-polarised): from 15 s to 29 s (both of those: 3 steps) on 16 vCPUs (AMD EPYC), summing to 2.2 min."]}}